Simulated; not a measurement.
{"formula": "CsThMo2O8Cl", "space_group": "P2_1/c", "property": "relaxed structure and formation energy", "method": {"name": "r²SCAN", "program": "our DFT code", "known_error": "On oxides and halides in our tests, it missed measured formation enthalpies by 0.07 eV per atom and volumes by 1% on average. Its competing phases and elements may have used any of our builds. Put on one zero, their energies agreed within 0.13 meV per atom in nine of ten, but about one magnetic run in fifty ended in another state."}, "notes": ["A learned potential took the relaxation's first steps, and DFT finished it. No distortion of lower symmetry was looked for, except any that an order of spins or orbitals brings, so the crystal may be unstable against one.", "The values with spin–orbit coupling rest on a further run, with no atom moved. All the others leave it out. In our tests on ThN and ThTe, the coupling raised the formation energy by 0.01 eV per atom in our DFT code, but by 0.06 and 0.03 in VASP.", "The hull is built from a list of measured and predicted phases of these elements, in the same method. Most of those were relaxed by a learned potential and then loosely by DFT, which in a few left the potential's cell as it was.", "In our tests the cohesive energies of 22 transition metals missed by 0.4 eV per atom on average, and a compound carries its elements' errors in proportion.", "In our tests the cohesive energies of Th to Cm missed by up to 1 eV per atom.", "A label such as Mo1 counts that element's sites, in the structure's order.", "Our list of phases has no other structure of this formula, so none was compared.", "Thorium has no stable isotope, so this crystal is radioactive.", "In a wide-gap oxide of Ti, V, Nb, Ta, Mo or W, the gap in r²SCAN is typically 0 to 15% below the measured edge of absorption, by our tests."], "structure": {"cell": {"a": 10.322, "b": 10.086, "c": 9.723, "beta": 96.27}, "sites": [["Cs", "4e", 0.0183, 0.2216, 0.0058], ["Th", "4e", 0.3327, 0.5341, 0.1951], ["Mo", "4e", 0.2935, 0.5917, 0.7893], ["Mo", "4e", 0.4183, 0.2225, 0.0035], ["O", "4e", 0.2299, 0.0315, 0.1806], ["O", "4e", 0.2404, 0.7498, 0.7201], ["O", "4e", 0.2473, 0.5729, 0.9606], ["O", "4e", 0.3037, 0.1813, 0.5841], ["O", "4e", 0.3278, 0.1131, 0.8888], ["O", "4e", 0.4662, 0.5854, 0.7995], ["O", "4e", 0.4695, 0.6303, 0.3836], ["O", "4e", 0.492, 0.6717, 0.0944], ["Cl", "4e", 0.0661, 0.0056, 0.7255]], "relaxed_in": "r²SCAN", "before_relaxation": {"source": "a measured one from the Crystallography Open Database", "space_group": "P2_1/c", "cell": {"a": 10.17, "b": 10.03, "c": 9.649, "beta": 95.67}, "sites": [["Cs", "4e", 0.0172, 0.2236, 0.0056], ["Th", "4e", 0.33, 0.5345, 0.1965], ["Mo", "4e", 0.2922, 0.5901, 0.7884], ["Mo", "4e", 0.417, 0.2225, 0.0047], ["O", "4e", 0.2313, 0.0343, 0.1789], ["O", "4e", 0.2365, 0.7479, 0.7191], ["O", "4e", 0.2444, 0.5715, 0.9612], ["O", "4e", 0.3003, 0.1818, 0.588], ["O", "4e", 0.324, 0.1131, 0.8913], ["O", "4e", 0.4671, 0.587, 0.798], ["O", "4e", 0.4677, 0.6299, 0.3849], ["O", "4e", 0.4933, 0.6701, 0.0956], ["Cl", "4e", 0.0613, 0.0052, 0.728]]}}, "values": {"formation_energy_eV_per_atom": -2.641, "energy_above_hull_meV_per_atom": 0, "cohesive_energy_eV_per_atom": 5.86, "band_gap_eV": 3.89, "gap_is_direct": true, "least_direct_gap_eV": 3.89, "density_g_per_cm3": 4.75, "volume_Å3_per_atom": 19.35, "magnetic_order": "none", "formation_energy_with_spin_orbit_eV_per_atom": -2.641, "band_gap_with_spin_orbit_eV": 3.88, "least_direct_gap_with_spin_orbit_eV": 3.88, "dimensions_of_bonding": 3, "is_polar": false, "nearest_neighbours_Å": {"Mo–O": 1.71, "Th–O": 2.39, "Th–Cl": 2.83, "Cs–O": 3.12}, "neighbours": {"Cs": "7 O at 3.12 to 3.98 Å and 4 Cl at 3.48 to 3.69 Å [1 more O at 4.31 Å]", "Th": "7 O at 2.39 to 2.44 Å and 1 Cl at 2.83 Å [ThO₇Cl square antiprism]", "Mo1 and Mo2": "4 O at 1.71 to 1.79 Å [MoO₄ tetrahedron, angles 107 to 116°]", "O1": "1 Mo at 1.71 Å and 2 Cs at 3.24 and 3.92 Å", "O2": "1 Mo at 1.79 Å, 1 Th at 2.40 Å and 2 Cs at 3.28 and 3.98 Å", "O3 and O4": "1 Mo at 1.78 to 1.79 Å, 1 Th at 2.39 to 2.43 Å and 1 Cs at 3.12 to 3.48 Å", "O5": "1 Mo at 1.76 Å, 1 Th at 2.40 Å and 1 Cs at 3.67 Å", "O6, O7 and O8": "1 Mo at 1.76 to 1.78 Å and 1 Th at 2.39 to 2.44 Å", "Cl": "1 Th at 2.83 Å and 4 Cs at 3.48 to 3.69 Å"}, "shortest_distances_of_other_pairs_Å": {"Th–Mo": 3.81, "Mo–Mo": 3.89}, "lowest_mixture_of_other_formulas": [{"formula": "ThMo2O8", "space_group": "Pbca", "share_of_atoms": 0.846, "formation_energy_eV_per_atom": -2.703, "structure_is_from": "the Materials Project"}, {"formula": "CsCl", "space_group": "Pm-3m", "share_of_atoms": 0.154, "formation_energy_eV_per_atom": -2.248, "structure_is_from": "the Materials Project"}], "energy_above_that_mixture_meV_per_atom": -8}, "measured": ["Measured at 100 K: a = 10.170 Å, b = 10.030 Å, c = 9.649 Å and β = 95.67° (Jin and Soderholm, Journal of Solid State Chemistry, 2010; COD 1563326). The relaxed volume is 2.7% larger. In the measured cell, the relaxed fractional coordinates put every atom within 0.06 Å of its measured place.", "Measured: volume 18.84 Å³/atom (100 K, diffraction)."], "notes_on_the_results": {"notes": ["Through its 7 O and 1 Cl, Th shares corners with 7 Mo. Through its 4 O, Mo1 shares corners with 3 Th. Through its 4 O, Mo2 shares corners with 4 Th. That count leaves out Cs.", "The formation energy is relative to bcc Cs, fcc Th, bcc Mo, O₂ molecules and Cl₂ molecules.", "The relaxed crystal is itself among the listed phases, one from the Materials Project, and the Materials Project or the COD lists a sample in its space group.", "No moments survive from a start with parallel spins.", "The band gap is direct, at Γ."]}, "run_times": {"relaxation_and_ground_state": ["The learned potential PET-MAD, first guess at the structure, which DFT may not use (52 atoms): 13 s on 4 vCPUs (Intel Xeon).", "Our DFT code, r²SCAN single point, 2 runs (52 atoms): 26 s (40 k-points) and 31 s (12 k-points, spin-polarised) on 16 vCPUs (Intel Xeon).", "Our DFT code, r²SCAN single point (52 atoms, 8 k-points): 32 s on 4 vCPUs (Intel Xeon).", "Our DFT code, r²SCAN relaxation (52 atoms, 12 k-points, 8 steps): 41 s on 16 vCPUs (Intel Xeon).", "Our DFT code, r²SCAN single point with band energies, 2 runs (52 atoms, 12 k-points): 13 s (bands at 6 k-points) and 39 s (bands at 56 k-points) on 16 vCPUs (Intel Xeon).", "Our DFT code, r²SCAN+SOC single point with band energies (52 atoms, 8 k-points, bands at 14 k-points): 83 s on 16 vCPUs (Intel Xeon).", "Together these used 65 vCPU-minutes."]}}